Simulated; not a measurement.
{"formula": "Zn2MoO4(SeO3)", "space_group": "P2_1", "property": "relaxed structure and ground state", "method": {"name": "vdW-DF2", "program": "VASP 6.6.1", "in_general": "The crystal is relaxed with density functional theory in VASP, a plane-wave PAW code, using vdW-DF2, a nonlocal van der Waals functional, with spin. DFT starts from a learned potential's guess (PET-MAD or PET-OMat) where that lies near the starting structure, and from the starting structure too where the guess goes far. A few collinear magnetic orders are tried wherever a moment survives, and the relaxation keeps the starting symmetry unless such an order lowers it. All this is at 0 K, for perfectly ordered crystals, without zero-point energy, spin–orbit coupling or a Hubbard U. VASP gives the energies, forces and stresses, and our own optimiser moves the atoms and the cell, with the stress corrected for the finite cutoff."}, "values": {"volume_Å3_per_atom": 15.3, "density_g_per_cm3": 4.12, "formation_energy_eV_per_atom": -1.702, "band_gap_eV": 3.51, "least_direct_gap_eV": 3.52, "magnetic_order": "none"}, "structure": {"cell": {"a": 5.256, "b": 8.665, "c": 7.493, "beta": 99.52}, "sites": [["Zn", "2a", 0.0339, 0, 0.2736], ["Zn", "2a", 0.4368, 0.1774, 0.9748], ["Mo", "2a", 0.4221, 0.6632, 0.4802], ["Se", "2a", 0.0345, 0.8789, 0.8854], ["O", "2a", 0.1676, 0.3442, 0.9483], ["O", "2a", 0.2102, 0.7051, 0.8808], ["O", "2a", 0.2158, 0.5176, 0.5511], ["O", "2a", 0.253, 0.8422, 0.4454], ["O", "2a", 0.2507, 0.9857, 0.0465], ["O", "2a", 0.2925, 0.1847, 0.3489], ["O", "2a", 0.4915, 0.1027, 0.7327]], "relaxed_in": "vdW-DF2", "starting_structure": "a measured one from the Crystallography Open Database", "before_relaxation": {"space_group": "P2_1", "cell": {"a": 5.181, "b": 8.324, "c": 7.154, "beta": 98.41}, "sites": [["Zn", "2a", 0.0326, 0, 0.2727], ["Zn", "2a", 0.4387, 0.1808, 0.9939], ["Mo", "2a", 0.4259, 0.6681, 0.4849], ["Se", "2a", 0.0429, 0.8792, 0.8822], ["O", "2a", 0.1622, 0.3446, 0.9532], ["O", "2a", 0.2018, 0.6987, 0.8757], ["O", "2a", 0.2207, 0.5145, 0.5447], ["O", "2a", 0.2507, 0.8475, 0.4551], ["O", "2a", 0.2667, 0.9731, 0.0444], ["O", "2a", 0.304, 0.1872, 0.3297], ["O", "2a", 0.4735, 0.1173, 0.7305]]}}, "measured": ["Measured at 293 K: a = 5.181 Å, b = 8.324 Å, c = 7.154 Å and β = 98.41° (Nguyen et al., Inorganic Chemistry, 2011; COD 4325286). The relaxed volume is 10.3% larger. In the measured cell, the relaxed fractional coordinates put every atom within 0.16 Å of its measured place."], "notes_on_the_results": {"notes": ["Relaxed Zn₂MoO₄(SeO₃): space group P2_1, 22 atoms in the primitive cell, 15.30 Å³ per atom, 4.12 g/cm³", "Neighbours: Zn1 has 6 O at 2.01 to 2.38 Å [ZnO₆ octahedron, uneven bonds, angles 69 to 104°]. Zn2 has 4 O at 1.99 to 2.04 Å [ZnO₄ tetrahedron, angles 97 to 123°]. Mo has 4 O (1 at 1.78, 1 at 1.80 and 2 at 1.81 Å) [MoO₄ tetrahedron]. Se has 3 O (1 at 1.77, 1 at 1.78 and 1 at 1.79 Å) [SeO₃ trigonal pyramid]. O1 and O2 have 1 Se at 1.77 to 1.79 Å and 2 Zn (1 at 2.00 to 2.01 and 1 at 2.26 to 2.38 Å). O3, O4, O6 and O7 have 1 Mo at 1.78 to 1.81 Å and 1 Zn at 1.99 to 2.11 Å (Mo–O–Zn 122 to 150°). O5 has 1 Se at 1.78 Å and 2 Zn at 2.04 and 2.20 Å. The shortest Zn–Mo distance is 3.44 Å and Zn–Zn 3.66 Å.", "Formation energy: −1.702 eV per atom, from hcp Zn (space group P6_3/mmc), bcc Mo (space group Im-3m), trigonal Se (space group P3_121) and O₂ molecules.", "Magnetism: no moments survive from a start with parallel spins.", "Band gap (vdW-DF2): 3.51 eV, indirect, from a point near k = (0.07, 0, 0.17) to Γ. At their nearest, the two edges' k-points lie 0.18 Å⁻¹ apart. The least direct gap is 3.52 eV, at Γ. Here k is in the reciprocal axes of the conventional cell."]}, "run_times": {"this_calculation": ["The learned potential PET-MAD, first guess at the structure, which DFT may not use (22 atoms): 18 s on 4 vCPUs (AMD EPYC).", "VASP, vdW-DF2 single point, 2 runs (22 atoms): 97 s (20 k-points, spin-polarised, light settings) and 2.7 min (60 k-points) on 32 vCPUs (AMD EPYC).", "The learned potential PET-OMat, finite-difference Hessian to precondition DFT's relaxation (22 atoms): 13 s on 4 vCPUs (AMD EPYC).", "VASP, vdW-DF2 relaxation (22 atoms, 20 k-points, 6 steps): 5.3 min on 32 vCPUs (AMD EPYC).", "VASP, vdW-DF2 single point with band energies (22 atoms, 36 k-points, bands at 109 k-points): 6.3 min on 32 vCPUs (AMD EPYC).", "Together these used 8.5 vCPU-hours."]}}